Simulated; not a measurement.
{"what": "The least recoil energy that knocks Cl off a surface, as in sputtering and in the ion step of plasma atomic layer etching", "surface": "bare Cu(111), then modified (added Cl: 12 in the cell, or 18.2 per nm²)", "kick": "It's given to the Cl atom, along the outward normal.", "series": "Other records change the material, its ending, the modifier, its coverage, the kicked atoms or the angle.", "method": "Born–Oppenheimer molecular dynamics in plane-wave PAW DFT, with r²SCAN in VASP, a cutoff of 400 eV and no dipole correction. It has a shifted 2×2 mesh, Gaussian smearing of 0.2 eV, whose free energy it follows, and the PAW files Cl and Cu.", "search": "The kicked atoms are given one common velocity, and the rest start still, at 0 K. Velocity Verlet moves them on VASP's forces, with no thermostat and a time step that keeps each move under about 0.1 Å. As bonds stretch, the electrons are solved again from spin-polarised starts, and a lower state is taken. A trial near the threshold then goes back to about where that state became the lower. The energy that it still gains is added to the outward motion of the kicked atoms and their ligands. A trial ends once the leading atom has turned back, or has come clear, with whatever it carries, by 2.5 Å more than the covalent radii's sum and at least 4 Å, or by 0.8 Å less once it's over the whole slab and pulled by under 0.2 eV/Å. One that does neither in 1.6 ps or 700 steps, or that nears the slab's next image, counts as not leaving. One that is clear counts as leaving if it has energy to spare. That is its kinetic energy along the normal, less the binding that remains and the numerical drift of the total energy, of which a hot molecule, or one with atoms that weren't kicked, is charged only its rise's share. The binding comes from the slab and the fragment calculated apart, each neutral and as it stands. Kicks are tried until one that takes it off and one that doesn't lie within 6%. That assumes that a stronger kick never does less, which can fail where the atom runs into others or can take them with it. Where that seemed likely, a weaker kick was tried too.", "limits": "This is one site and one direction, and counts only the first flight. What leaves is taken to be neutral, and the electrons stay in their lowest state that was found. Their total spin is free to change, which a real flight may be too quick for, and would then cost more. There are no vibrations, which would spread the threshold, and no spin–orbit coupling, which would lower it for a heavy open-shell atom. It isn't the ion energy at which sputtering begins, since an ion passes on only part of its energy, and that has to be turned outwards.", "check_against_measurements": "Three thresholds in r²SCAN were checked against electron-beam damage. A threshold's largest part is the energy to free an atom, which was checked by 24 elements' cohesive energies, without zero-point or spin–orbit terms. In r²SCAN those are a mean of 0.36 eV (6%) off, and the differences between elements 0.51 eV (25%), of which 94% have the right sign. The three thresholds meet the marks that were set beforehand, but those differences miss theirs, of 20%, so a comparison between elemental solids is rough. Its bonds to other elements weren't checked.", "slab": "Cu₆₀Cl₁₂, over 66 Å². The slab was cut from the bulk crystal, with 5 atomic layers. The lowest 2 are held at the bulk's places. The modified layer is the lowest, in r²SCAN+rVV10 in our DFT code, of those that learned potentials proposed after 19,410 trial structures. A plasma leaves a layer that is less ordered, and often thicker. Its lattice is r²SCAN+rVV10's, from our DFT code. Its free atoms were relaxed in r²SCAN in VASP, to a largest force of 0.03 eV/Å.", "threshold_in_r²SCAN": {"eV": 4.26, "between_eV": [4.111, 4.337], "found": "where the spare energy vanishes, by interpolation", "the_Cl_leaves_just_above_it_as": "Cl", "ratio_to_the_frozen_removal_energy": 1.12}, "the_kicked_atoms": {"about": "In r²SCAN, before the kick. Bonds are judged by distance, up to 1.25 times the covalent radii's sum, but none is counted between a compound's cations, and only one for an H on a non-metal. Bader's charges scatter by about 0.1 e between like atoms.", "kicked_mass_Da": 35.5, "depth_of_the_Cl_under_the_highest_atom_Å": 0.0, "bonds_to_the_rest_Å": {"Cl–Cu": [2.17, 2.22]}, "Bader_charges_e": {"the_kicked_Cl": -0.5, "mean_of_the_atoms_that_hold_it": {"Cu": 0.67}}}, "frozen_removal_energy": {"about": "The energy to take the kicked atoms far away with every atom frozen, theirs and the slab's, as single points on the r²SCAN structure. The slab and the free atoms are each neutral, and each the lowest that a few starting spins led to. The other methods start from r²SCAN's electronic states, and only rVV10 has long-range dispersion. Nothing relaxes, so it's more than a desorption energy.", "eV": {"r²SCAN": 3.82, "r²SCAN+rVV10": 3.96, "PBEsol": 4.08, "RPBE": 3.27}, "the_methods": "agree that it costs energy", "spread_eV": 0.81, "spread_%_of_r²SCAN's": 21.2, "moments_in_r²SCAN_μB": {"free Cl": 1, "the slab that is left": 0.0}}, "trials_in_r²SCAN": [{"kick_eV": 4.111, "outcome": "Cl comes clear, but would fall back", "after_fs": 115, "steps_calculated": 40, "highest_rise_Å": 2.96, "binding_that_remains_eV": 0.46, "spare_eV": -0.2, "gained_by_changes_of_spin_state_eV": 0.04, "drift_of_the_total_energy_%_of_the_kick": 3.2}, {"kick_eV": 4.337, "outcome": "Cl leaves", "after_fs": 99, "steps_calculated": 34, "highest_rise_Å": 2.92, "kinetic_energy_along_the_normal_eV": 0.68, "binding_that_remains_eV": 0.46, "spare_eV": 0.1, "gained_by_changes_of_spin_state_eV": 0.02, "drift_of_the_total_energy_%_of_the_kick": 2.8}, {"kick_eV": 5.645, "outcome": "Cl leaves", "after_fs": 68, "steps_calculated": 32, "highest_rise_Å": 2.82, "kinetic_energy_along_the_normal_eV": 2.1, "binding_that_remains_eV": 0.45, "spare_eV": 1.58, "gained_by_changes_of_spin_state_eV": 0.02, "drift_of_the_total_energy_%_of_the_kick": 1.4}], "the_slowest_flight_that_left": {"about": "In r²SCAN, after the kick of 4.337 eV. The rise, the kinetic energy and the pull are along the normal, for the centre of mass of the kicked atoms with any ligands that hung on them, less any that have broken away. Their moment is that within the PAW spheres, which hold only part of it.", "columns": ["fs", "rise_Å", "kinetic_energy_eV", "the_cell's_potential_energy_eV", "pull_back_eV_per_Å", "moment_μB"], "rows": [[10.64, 0.5, 3.69, 0.66, 2.03, 0.0], [23.57, 1.03, 2.55, 1.72, 2.05, 0.0], [39.36, 1.56, 1.62, 2.51, 1.49, 0.0], [58.95, 2.07, 1.04, 2.96, 0.8, 0.31], [78.18, 2.5, 0.8, 3.12, 0.42, 0.4]], "hardest_pull_eV_per_Å": 2.2, "at_a_rise_of_Å": 0.77, "as_Cl_comes_clear": {"angle_from_the_normal_deg": 19, "kinetic_energy_of_its_sideways_motion_eV": 0.08, "kinetic_energy_of_the_slab_eV": 0.5, "largest_move_of_an_atom_of_the_slab_Å": 0.52}}, "least_energy_of_a_particle_that_could_give_the_kick": {"about": "By the kinematics of one elastic head-on collision, from the r²SCAN threshold. They hold only for one direct hit from behind the atom, as by an electron that has crossed a thin foil, and aren't thresholds for a plasma's ions.", "an_ion_eV": {"He": 11.7, "Ne": 4.61, "Ar": 4.27, "Kr": 5.1, "Xe": 6.36}, "an_electron_keV": 64.7}, "tests_of_the_method": {"The frozen removal energy in r²SCAN on a shifted 4×4 mesh": {"eV": 3.83, "difference_eV": 0.01, "difference_%": 0.3}}, "structure": {"about": "In Å, with atoms counted from 0.", "cell": [[8.721, 0.0, 0.0], [-4.36, 7.553, 0.0], [0.0, 0.0, 27.5]], "symbols": ["Cu", "Cu", "Cu", "Cu", "Cu", "Cu", "Cu", "Cu", "Cu", "Cu", "Cu", "Cu", "Cu", "Cu", "Cu", "Cu", "Cu", "Cu", "Cu", "Cu", "Cu", "Cu", "Cu", "Cu", "Cu", "Cu", "Cu", "Cu", "Cu", "Cu", "Cu", "Cu", "Cu", "Cu", "Cu", "Cu", "Cu", "Cu", "Cu", "Cu", "Cu", "Cu", "Cu", "Cu", "Cu", "Cu", "Cu", "Cu", "Cu", "Cu", "Cu", "Cu", "Cu", "Cu", "Cu", "Cu", "Cu", "Cu", "Cu", "Cu", "Cl", "Cl", "Cl", "Cl", "Cl", "Cl", "Cl", "Cl", "Cl", "Cl", "Cl", "Cl"], "positions": [[-1.454, 2.518, 2.0], [-1.454, 5.035, 2.0], [-3.634, 6.294, 2.0], [0.727, 1.259, 2.0], [0.727, 3.776, 2.0], [2.907, 0.0, 2.0], [2.907, 2.518, 2.0], [2.907, 5.035, 2.0], [0.727, 6.294, 2.0], [5.087, 1.259, 2.0], [5.087, 3.776, 2.0], [7.267, 0.0, 2.0], [-0.727, 1.259, 4.056], [-0.727, 3.776, 4.056], [-2.907, 5.035, 4.056], [1.454, 0.0, 4.056], [1.454, 2.518, 4.056], [-0.727, 6.294, 4.056], [3.634, 1.259, 4.056], [3.634, 3.776, 4.056], [1.454, 5.035, 4.056], [5.814, 0.0, 4.056], [5.814, 2.518, 4.056], [3.634, 6.294, 4.056], [-0.008, 0.007, 6.132], [-0.003, 2.511, 6.185], [-2.169, 3.764, 6.132], [-2.169, 6.287, 6.158], [2.169, 1.253, 6.183], [-0.001, 5.026, 6.186], [4.359, -0.01, 6.174], [4.349, 2.494, 6.156], [2.161, 3.756, 6.132], [2.17, 6.295, 6.169], [6.539, 1.259, 6.183], [4.354, 5.025, 6.104], [-3.65, 6.268, 8.15], [0.709, 1.239, 8.334], [-1.459, 2.512, 8.34], [-1.488, 4.985, 8.244], [2.875, -0.009, 8.239], [0.727, 3.756, 8.342], [0.724, 6.229, 8.274], [5.097, 1.261, 8.249], [2.893, 2.526, 8.24], [2.903, 5.016, 8.173], [7.283, -0.01, 8.242], [5.078, 3.763, 8.165], [-3.904, 6.774, 15.136], [1.998, 1.261, 14.353], [-0.823, 1.255, 10.405], [-0.686, 3.849, 10.408], [-1.373, 6.444, 14.461], [1.5, 2.44, 10.391], [1.647, 4.98, 10.343], [6.62, 0.482, 14.033], [1.384, -0.242, 10.238], [1.99, 3.929, 14.166], [4.379, 5.02, 10.194], [5.683, 2.619, 10.31], [4.358, 0.004, 10.125], [0.661, 4.459, 12.47], [1.255, 0.974, 12.208], [3.629, 3.12, 11.375], [-1.337, -0.947, 11.313], [6.443, 5.35, 11.35], [6.76, 2.111, 12.332], [-2.678, 4.977, 15.242], [-4.668, 8.824, 15.274], [6.882, -1.558, 15.008], [2.817, 2.746, 15.78], [4.303, 0.38, 13.736]], "held_atoms": [0, 1, 2, 3, 4, 5, 6, 7, 8, 9, 10, 11, 12, 13, 14, 15, 16, 17, 18, 19, 20, 21, 22, 23], "kicked_atoms": [70], "direction_of_the_kick": [0, 0, 1], "moves_of_over_0.2_Å_by_the_end_of_the_trial_at_4.337_eV": {"Cu 49": [0.07, 0.06, 0.38], "Cu 57": [0.01, -0.09, 0.34], "Cl 68": [0.35, 0.14, -0.01], "Cl 70": [-0.49, -0.09, 2.92], "Cl 71": [-0.25, 0.34, 0.3]}}, "run_times": ["r²SCAN relaxation in VASP (72 atoms): 3,036 s on 32 vCPUs (AMD EPYC).", "single point in VASP (r²SCAN), 7 runs (71 to 72 atoms): 647 to 2,293 s each on 32 vCPUs (AMD EPYC, Intel Xeon).", "single points of a free atom or molecule in VASP, in several spin states (r²SCAN) (1 atoms): 31 s on 16 vCPUs (AMD EPYC).", "a leg of a r²SCAN trajectory in VASP, 10 runs (72 atoms): 3,246 to 11,779 s each on 32 vCPUs (AMD EPYC, Intel Xeon).", "single points in VASP (r²SCAN, r²SCAN+rVV10, PBEsol, RPBE), 2 runs (71 to 72 atoms): 612 to 792 s each on 32 vCPUs (AMD EPYC).", "single points of a free atom or molecule in VASP, in several spin states (r²SCAN, r²SCAN+rVV10, PBEsol, RPBE) (1 atoms): 41 s on 16 vCPUs (AMD EPYC).", "r²SCAN single point in VASP, with Bader's charges by critic2 (72 atoms): 422 s on 32 vCPUs (Intel Xeon)."]}